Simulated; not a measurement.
{"material": "Fm-3m Pt(110) on P6₃/mmc RhTe(10-10)", "family": "joints between two conductors", "design": {"substrate": "RhTe", "film": "Pt", "fit": 1}, "method": "One abrupt interface between two stoichiometric slabs in vacuum, at 0 K, with the film strained to the substrate. Indices are on the axes of each space group's standard setting. Each crystal was relaxed beforehand in r²SCAN+rVV10 in VASP. The learned potential PET-MAD ranked its faces and endings, and with D3 chose the arrangement, and but for magnetic metals and some other magnets set the film's thinning and inner displacements and each slab's far face, which DFT holds as they are. r²SCAN+rVV10 in our DFT code (PAW, 480 eV, dipole correction) relaxed up to 6 Å on each side of the interface, and the same atoms of each slab alone, for up to three pairs of endings. The values are those of the pair with the highest work of separation less the cost of its two cuts, which is the potential's less what the bare slabs gain in DFT.", "check_against_measurements": {"summary": "The works were compared with published values for 30 pairs. The 6 pairs of solid elements, whose values rest on estimated surface energies, were 0.27 J/m² off (root mean square), but the 24 of a metal on a carbide, nitride or boride, mostly measured as liquid drops and then raised by 28% (the median by which the solid metals' calculated surface energies exceed their liquids' measured surface tensions), were 1.3 J/m² too high on average, and their differences hardly beat predicting none (1.15 against 1.26 J/m²). The work functions of 41 faces, nearly all of elements, were 0.31 eV off, and 0.11 eV too low on average. Works between other compounds, and the distance, are unchecked. About a fifth of the library was added after this comparison: most of its magnets, ordered alloys and semimetals, every crystal of over 24 atoms, and those with Pr, Nd or a noble gas.", "properties": {"work of separation": {"bar": "missed, with an error in a change of 1.18 J/m², against a bar of 0.45 and 1.44 for predicting no change", "least_change_taken_as_resolved": "1.45 J/m²"}, "contact potential": {"bar": "missed, with an error in a change of 0.41 eV, against a bar of 0.30 and 0.82 for predicting no change", "least_change_taken_as_resolved": "0.45 eV"}}}, "warnings": ["Nothing tests how far the two crystals would react in time, or whether this interface could be grown. Other faces, endings or oxygen contents can give very different values."], "substrate": {"formula": "RhTe", "space_group": "P6_3/mmc", "lattice_lengths_A": [4.006, 4.006, 5.693], "face": "(10-10)", "cells_in_the_ending": 1, "outer_planes_before_relaxing": "Te, Rh₂ at 1.2 Å, Te at 2.3 Å", "on_the_relaxed_bare_face": "each element's outermost atom lies at a depth of 0.0 Å for Te and 1.2 Å for Rh", "bare_work_function_eV": 4.8}, "film": {"formula": "Pt", "space_group": "Fm-3m", "lattice_lengths_A": [3.935, 3.935, 3.935], "face": "(110)", "cells_in_the_ending": 1, "outer_planes_before_relaxing": "Pt, Pt at 1.4 Å, Pt at 2.8 Å", "note": "The lattice lengths are the unstrained crystal's, and the bare levels the strained film's.", "bare_work_function_eV": 5.42}, "fit": "2 cells of Pt(110) on 1 of RhTe(10-10), with [001] along [1-210], in 22.8 Å² and 34 atoms; the film is strained by +2.3% and +1.8% in the plane and −2.0% along its normal", "values": {"work_of_separation_J_per_m2": 2.47, "shortest_distance_across_A": 2.68, "contact_potential_eV": 0.61}, "standard_errors": {}, "definitions": {"work_of_separation_J_per_m2": "The energy to part the interface into two relaxed slabs, with the film still strained.", "shortest_distance_across_A": "The shortest distance between an atom of the substrate and one of the film.", "contact_potential_eV": "The film's work function less the substrate's, on the bare faces that join."}, "search": ["the learned potential PET-MAD, with D3's dispersion, relaxed 32 placings, and has a work of separation of 2.41 J/m² for this one", "RhTe ends, before relaxing and in one cell of its face, in Te, Rh₂ at 1.2 Å, Te at 2.3 Å"], "other_endings": [], "bonding": "shortest distance across 2.68 Å (Pt–Te, the film's atom first); contacts within 1.17 times their covalent radii and 0.7 Å of both atoms' shortest: Pt–Te 21.9 per nm² at 2.68–3.11 Å, Pt–Rh 8.8 per nm² at 2.75 Å", "structure": {"cell_A": [[4.006, 0.0, 0.0], [0.0, 5.693, 0.0], [0.0, 0.0, 38.4]], "symbols": "Te Rh Rh Te Te Rh Rh Te Te Rh Rh Te Te Rh Rh Te Pt Pt Pt Pt Pt Pt Pt Pt Pt Pt Pt Pt Pt Pt Pt Pt Pt Pt", "substrate_atoms": 16, "positions_from_the_learned_potential_A": [[4.0, 1.42, 6.79], [2.0, 0.05, 8.03], [2.0, 2.79, 8.03], [4.0, 4.27, 8.98], [2.0, 1.42, 10.25], [4.01, 5.69, 11.34], [0.0, 2.85, 11.34], [2.0, 4.27, 12.51], [0.0, 1.42, 13.67], [2.0, 5.69, 14.83], [2.0, 2.84, 14.83], [4.0, 4.27, 15.97], [1.99, 1.42, 17.15], [3.99, 5.68, 18.19], [3.99, 2.84, 18.19], [1.93, 4.26, 19.49], [3.7, 5.67, 31.61], [1.7, 1.4, 30.51], [3.69, 2.83, 29.0], [1.69, 1.4, 27.66], [3.69, 5.67, 26.33], [1.68, 1.41, 24.96], [3.67, 5.68, 23.6], [1.65, 1.41, 22.21], [3.67, 0.07, 20.89], [3.7, 2.83, 31.61], [1.7, 4.25, 30.51], [3.69, 5.67, 29.0], [1.69, 4.25, 27.66], [3.69, 2.83, 26.33], [1.69, 4.25, 24.95], [3.67, 2.82, 23.6], [1.65, 4.26, 22.24], [3.68, 2.75, 20.89]], "relaxed_positions_A": [[4.0, 1.42, 6.79], [2.0, 0.05, 8.03], [2.0, 2.79, 8.03], [4.0, 4.27, 8.98], [2.0, 1.42, 10.25], [4.01, 5.69, 11.34], [0.0, 2.85, 11.34], [2.0, 4.27, 12.51], [0.0, 1.42, 13.67], [2.0, 5.7, 14.81], [2.0, 2.84, 14.82], [4.01, 4.27, 15.96], [2.01, 1.42, 17.16], [4.01, 5.69, 18.17], [4.01, 2.84, 18.17], [1.97, 4.26, 19.47], [3.68, 5.68, 31.6], [1.68, 1.41, 30.5], [3.68, 2.83, 28.99], [1.67, 1.41, 27.65], [3.67, 5.68, 26.32], [1.66, 1.41, 24.95], [3.66, 5.68, 23.6], [1.64, 1.41, 22.21], [3.66, 0.08, 20.9], [3.68, 2.83, 31.6], [1.68, 4.25, 30.5], [3.68, 5.68, 28.99], [1.67, 4.26, 27.65], [3.67, 2.83, 26.32], [1.67, 4.26, 24.94], [3.66, 2.83, 23.6], [1.63, 4.26, 22.23], [3.66, 2.75, 20.9]], "largest_force_eV_per_A": 0.032}, "run_times": ["structure search with the learned potential PET-MAD and D3 (34 atoms): 125 s on 16 vCPUs (AMD EPYC).", "r²SCAN+rVV10 relaxation of a slab in our DFT code, 3 runs (16 to 34 atoms): 29 to 50 s each on 16 vCPUs (AMD EPYC).", "r²SCAN+rVV10 single point of a slab in our DFT code, 3 runs (16 to 34 atoms): 16 to 56 s each on 16 vCPUs (AMD EPYC)."]}